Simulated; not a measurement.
{"title": "H(g) + Br* → HBr(g), at a surface Si atom on Br-covered Si(111)", "sort": "abstraction by a radical", "process": "epitaxy on Si from the vapour, or its doping, pretreatment or contamination", "equation": "H(g) + Br* → HBr(g)", "surface": "Br-covered Si(111): unreconstructed. Each dangling bond bears Br. The site is a surface Si atom. In the equation, * marks a group on the surface.", "molecules": ["atomic hydrogen"], "series": [{"series": "abstraction by a radical, as the face changes (reaction: H(g) + Br* → HBr(g); crystal: Si; cover of the other sites: Br; at a surface Si atom)", "what_changes": "the face", "here": "(111)"}, {"series": "abstraction by a radical, as the crystal changes (reaction: H(g) + Br* → HBr(g); face: (111); cover of the other sites: Br)", "what_changes": "the crystal", "here": "Si, at a surface Si atom"}], "method": {"slab": "The slab has 8 atomic layers, and was built at the bulk's r²SCAN+rVV10 lattice constants. Its lowest two layers are held, as is the underside's ending of H. The top's reconstruction and cover were chosen, and weren't tested against others. For this record DFT relaxed all but the 27 held atoms of the slab's 90 (Si₇₂H₉Br₉), in a periodic cell of 11.53 by 11.53 Å at 120° (1.15 nm²) that is 27.5 Å high.", "dft": "Plane-wave PAW DFT in our DFT code, with a cutoff of 510 eV (around which the plane waves fade out), a 2×2 mesh of k-points shifted from Γ by 0.5 and 0.5 of a step, Gaussian smearing of 0.02 eV and a dipole correction. Each gas is one molecule in a box, at the same cutoff. Structures were converged on r²SCAN+rVV10's own forces, to 0.03 eV/Å unless a doubt says otherwise, by our optimiser, in which a learned potential only chooses the next point. Each energy is then a single point with a search for lower electronic states, magnetic ones included. The values in HSE06-D3(BJ), rev-vdW-DF2 and RPBE are such single points on r²SCAN+rVV10's structures, and not those methods' own minima or saddles. RPBE has no dispersion term, so can put a state that dispersion binds, as it does a large adsorbed molecule, far too high.", "search": "Paths were searched with the potential PET-MAD (PET-MAD-S 1.6, learned from r²SCAN without spin), with D3(BJ) added. From 1 choice of reacting atoms it relaxed 80 poses with the bonds half made, tried to climb from 11 of them to saddles, and drove the bonds from 10 other starts, and found 3 paths, repeats included. One of the lowest paths was then tried in DFT. Each saddle has a negative curvature in DFT, and was followed down on both sides. A lower path, or another reaction altogether, may exist. Any barrier between the gas and the path's start wasn't searched for in DFT.", "clusters": "A value “on a cluster” is the slab's in HSE06-D3(BJ), plus the named method's less HSE06-D3(BJ)'s on H11Br2Si5, which is cut from each structure around the reacting atoms, with H on its 10 cut bonds. A gas is its own cluster. Those runs are our DFT code's, all-electron and scalar-relativistic, with the functionals in x2c-TZVPPall with added diffuse functions, and with no counterpoise correction. CCSD(T) is on restricted Hartree–Fock orbitals, with a frozen core and frozen natural orbitals, in x2c-TZVPPall, and MP2 adds the step to x2c-QZVPPall with diffuse functions, without extrapolating. Whatever the cluster leaves out, such as most of a molecule's binding by dispersion, stays the hybrid's. As a test of the cut, the change from r²SCAN+rVV10 to HSE06-D3(BJ) in the reaction energy differs by 0.00 eV between cluster and slab, or 1% of that value.", "zero_point_terms": "They are harmonic, from the vibrations of 6 atoms at and around the reacting bonds, with all the others held. Each is for r²SCAN+rVV10's own states, and needn't suit a method whose value is between others.", "warnings": "The optimiser's points go through the program's interface for dynamics, which can warn of a trajectory's energy whenever the search jumps to an unrelated structure. A real change of electronic state at a given structure shows against its single point, and is then listed as a doubt."}, "known_errors": ["This sort of step missed our check against measurements. Against 3 measured activation energies for an H atom to take hydrogen from silicon or diamond, with zero-point terms added and the lowest of our mechanisms for each, r²SCAN+rVV10 was off by 0.15 eV on average (131% of their mean size), and too low in each. Most of that error is diamond's, as silicon has almost no barrier.", "In 94 random steps of this kind, a second search with two to four times the tries found a path more than 0.1 eV lower, or one with no barrier, in 6, where barriers averaged 1.0 eV. Six slower ones hadn't ended, and neither search can find a mechanism that wasn't among its routes.", "On our structures, mostly of non-metals, VASP's single points repeated 133 of r²SCAN+rVV10's barriers to 0.008 eV on average (1% of their mean size), and 159 reaction energies to 0.012 eV (1%). A finer k-mesh moved such values by under 0.01 eV on average (under 1%), and by 0.17 eV at most.", "Energies are electronic ones, extrapolated to no smearing, with no zero-point, thermal or entropy terms and no spin–orbit coupling. They hold for this slab and coverage, and the slab's size wasn't varied for this case."], "doubts": ["Some of these results are doubtful; see the notes after them."], "reacting_bonds": {"site_and_mechanism": "the radical bonds to the Br atom", "bonds_to_form": ["H91–Br89"], "bonds_to_break": ["Si5–Br89"]}, "outcome": "One saddle was found on the path. The path's largest rise is from the path's end to the products apart.", "values": [{"quantity": "barrier", "definition": "The energy of the saddle less that of the path's start.", "eV": {"r²SCAN+rVV10": 0.03, "CCSD(T) on a cluster": null, "HSE06-D3(BJ)": 0.0, "rev-vdW-DF2": 0.0, "RPBE": -0.04, "ωB97M-V on a cluster": null}, "agreement": "The slab's 3 methods with dispersion span 0.03 eV.", "zero_point_term_to_add_eV": {"r²SCAN+rVV10": 0.02}}, {"quantity": "saddle's energy from the gas", "definition": "The energy of the saddle less that of the reactants apart. It's negative where the saddle lies below the gas's level.", "eV": {"r²SCAN+rVV10": -0.41, "CCSD(T) on a cluster": null, "HSE06-D3(BJ)": -0.32, "rev-vdW-DF2": -0.67, "RPBE": -0.38, "ωB97M-V on a cluster": null}, "agreement": "The slab's 3 methods with dispersion agree on the sign, and span 0.35 eV, or 85% of r²SCAN+rVV10's value. RPBE, without dispersion, has the same sign as r²SCAN+rVV10.", "zero_point_term_to_add_eV": {"r²SCAN+rVV10": 0.15}}, {"quantity": "reverse barrier", "definition": "The energy of the saddle less that of the path's end.", "eV": {"r²SCAN+rVV10": 0.31, "CCSD(T) on a cluster": null, "HSE06-D3(BJ)": 0.37, "rev-vdW-DF2": 0.19, "RPBE": 0.44, "ωB97M-V on a cluster": null}, "agreement": "The slab's 3 methods with dispersion span 0.18 eV, or 58% of r²SCAN+rVV10's value.", "zero_point_term_to_add_eV": {"r²SCAN+rVV10": 0.0}}, {"quantity": "largest rise", "definition": "Each method's own largest rise from one state to a later one, between the reactants and the products, among the states that it calculated. In r²SCAN+rVV10 it's from the path's end to the products apart.", "eV": {"r²SCAN+rVV10": 0.3, "CCSD(T) on a cluster": 0.29, "HSE06-D3(BJ)": 0.37, "rev-vdW-DF2": 0.3, "RPBE": 0.0, "ωB97M-V on a cluster": 0.32}, "agreement": "The slab's 3 methods with dispersion span 0.07 eV, or 23% of r²SCAN+rVV10's value.", "zero_point_term_to_add_eV": {"r²SCAN+rVV10": -0.03}}, {"quantity": "adsorption energy", "definition": "The energy of the path's start less that of the reactants apart. It's negative where the gas binds, before it reacts. Only places near the reacting sites were searched.", "eV": {"r²SCAN+rVV10": -0.44, "CCSD(T) on a cluster": null, "HSE06-D3(BJ)": -0.32, "rev-vdW-DF2": -0.67, "RPBE": -0.34, "ωB97M-V on a cluster": null}, "agreement": "The slab's 3 methods with dispersion agree on the sign, and span 0.35 eV, or 80% of r²SCAN+rVV10's value. RPBE, without dispersion, has the same sign as r²SCAN+rVV10.", "zero_point_term_to_add_eV": {"r²SCAN+rVV10": 0.13}}, {"quantity": "reaction energy", "definition": "The energy of the products apart less that of the reactants apart. It's negative where the step releases energy. The surface after was relaxed from this path's end, and may not be in its lowest form.", "eV": {"r²SCAN+rVV10": -0.42, "CCSD(T) on a cluster": -0.37, "HSE06-D3(BJ)": -0.32, "rev-vdW-DF2": -0.56, "RPBE": -1.0, "ωB97M-V on a cluster": -0.31}, "agreement": "The slab's 3 methods with dispersion agree on the sign, and span 0.24 eV, or 57% of r²SCAN+rVV10's value. RPBE, without dispersion, has the same sign as r²SCAN+rVV10.", "zero_point_term_to_add_eV": {"r²SCAN+rVV10": 0.13}}, {"quantity": "reaction energy before anything leaves", "definition": "The energy of the path's end less that of the reactants apart.", "eV": {"r²SCAN+rVV10": -0.72, "CCSD(T) on a cluster": -0.66, "HSE06-D3(BJ)": -0.69, "rev-vdW-DF2": -0.86, "RPBE": -0.82, "ωB97M-V on a cluster": -0.63}, "agreement": "The slab's 3 methods with dispersion agree on the sign, and span 0.17 eV, or 24% of r²SCAN+rVV10's value. RPBE, without dispersion, has the same sign as r²SCAN+rVV10.", "zero_point_term_to_add_eV": {"r²SCAN+rVV10": 0.16}}, {"quantity": "desorption energy of what leaves", "definition": "The energy of the products apart less that of the path's end. It includes the surface's relaxation afterwards, and no barrier to it was searched for.", "eV": {"r²SCAN+rVV10": 0.3, "CCSD(T) on a cluster": 0.29, "HSE06-D3(BJ)": 0.37, "rev-vdW-DF2": 0.3, "RPBE": -0.17, "ωB97M-V on a cluster": 0.32}, "agreement": "The slab's 3 methods with dispersion agree on the sign, and span 0.07 eV, or 23% of r²SCAN+rVV10's value. RPBE, without dispersion, has the opposite sign to r²SCAN+rVV10.", "zero_point_term_to_add_eV": {"r²SCAN+rVV10": -0.03}}], "rate_constants": {"about": "log₁₀ of rates in s⁻¹ over one saddle at one site, by harmonic transition-state theory. Each takes its method's energies, and r²SCAN+rVV10's quantum vibrations of the atoms that the zero-point terms cover, with those under 50 cm⁻¹ raised to that. The spread is that of the methods with dispersion. It isn't the whole error, since tunnelling, other paths, anharmonic motion and the other atoms' entropy are left out. None is given where a barrier is too low for the theory, or from a molecule that the method binds by under 3kT. They haven't been checked against measurements, and aren't rates of growth or etching.", "tables": [{"of": "From the gas over the saddle. It's for a free site and an ideal gas at 1 Torr, and holds while adsorbed molecules mostly desorb again. None is given where they would mostly fill the site.", "rates": [{"celsius": 1000, "log10_per_second": {"r²SCAN+rVV10": null, "HSE06-D3(BJ)": 5.4, "rev-vdW-DF2": null, "RPBE": null}}]}, {"of": "Backwards from the path's end over the saddle. The molecule can desorb instead, so this doesn't rank gases by how readily they react.", "rates": [{"celsius": 400, "log10_per_second": {"r²SCAN+rVV10": 9.3, "HSE06-D3(BJ)": 8.9, "rev-vdW-DF2": 10.2, "RPBE": null}, "spread_in_decades": 1.3}, {"celsius": 600, "log10_per_second": {"r²SCAN+rVV10": 9.8, "HSE06-D3(BJ)": 9.5, "rev-vdW-DF2": 10.5, "RPBE": null}, "spread_in_decades": 1.0}, {"celsius": 800, "log10_per_second": {"r²SCAN+rVV10": null, "HSE06-D3(BJ)": 9.9, "rev-vdW-DF2": null, "RPBE": null}}, {"celsius": 1000, "log10_per_second": {"r²SCAN+rVV10": null, "HSE06-D3(BJ)": 10.1, "rev-vdW-DF2": null, "RPBE": null}}]}]}, "notes": ["CCSD(T) on a cluster gave no energy for the path's start and the saddle. A closed shell or a doublet on the cluster can't stand for the slab's spin.", "In HSE06-D3(BJ) the total moment of the path's start doesn't fit the number of electrons, since levels are partly filled over the k-points. A state with a gap may lie lower in that method.", "ωB97M-V on a cluster gave no energy for the path's start and the saddle. A closed shell or a doublet on the cluster can't stand for the slab's spin."], "states": {"about": "All of these are r²SCAN+rVV10's, unless a key names another method. An atom's number is its place in the cell, and a bonded neighbour is any atom within about 1.3 times the sum of the covalent radii, which at a saddle can be a mere contact. Energies count from the surface before the step, with any arriving gas far away. An imaginary wavenumber is from DFT's curvature along a direction that the optimiser's model gave, so its size is a lower limit. Stiff vibrations are the harmonic ones above 1300 cm⁻¹, of the atoms around the reacting bonds alone. Bader's charges are left out where their basins were doubtful, and on a slab with covalent bonds between like atoms, where their signs can mislead. Löwdin's are on another scale, and are too positive by the electrons that their orbitals miss, as their mean shows. Atoms' moments are Hirshfeld's. A slab's gap and edges are those of the whole thin slab at its k-points, surface states and underside included, so they aren't the material's own. Those points omit Γ, so they can overstate even the slab's gap, and serve only to compare states. Where a molecule has no bound empty level, its LUMO is a state of its box. The dipole is the whole cell's, and is positive where its positive end is on top.", "in_order": [{"state": "the surface before the step", "is": "a minimum", "lengths_Å": {"Si5–Br89": 2.23}, "bonded_neighbours_Å": {"Si5": "Br89 2.23, Si14 2.35, Si18 2.35, Si17 2.35", "Br89": "Si5 2.23"}, "loewdin_charges_e": {"Si5": 0.31, "Br89": -0.14, "mean of all atoms": 0.04}, "gap_eV": {"r²SCAN+rVV10": 1.15, "HSE06-D3(BJ)": 1.58}, "band_edges_from_the_vacuum_eV": {"r²SCAN+rVV10": {"highest_filled": -5.67, "lowest_empty": -4.52}, "HSE06-D3(BJ)": {"highest_filled": -5.97, "lowest_empty": -4.39}}, "dipole_e_Å": -0.5}, {"state": "the arriving gas", "is": "an atom of H", "bonded_neighbours_Å": {"H91": "none"}, "loewdin_charges_e": {"H91": 0.0, "mean of all atoms": 0.0}, "moments_muB": {"molecule": 1.0, "H91": 1.0}}, {"state": "the path's start", "is": "a minimum", "energy_eV": -0.44, "lengths_Å": {"H91–Br89": 1.67, "Si5–Br89": 2.4}, "bonded_neighbours_Å": {"Si5": "Si14 2.33, Si18 2.33, Si17 2.34, Br89 2.40", "Br89": "H91 1.67, Si5 2.40", "H91": "Br89 1.67, Br82 1.77"}, "loewdin_charges_e": {"Si5": 0.25, "Br89": 0.05, "H91": 0.15, "mean of all atoms": 0.04}, "gap_eV": {"r²SCAN+rVV10": 0.0, "HSE06-D3(BJ)": 0.0}, "dipole_e_Å": -0.07, "other_bonds_since_the_reactants": "Br82–H91 formed"}, {"state": "the saddle", "is": "a saddle", "energy_eV": -0.41, "lengths_Å": {"H91–Br89": 1.49, "Si5–Br89": 2.7}, "angles_deg": {"Si5–Br89–H91": 91}, "imaginary_wavenumber_per_cm": 193, "stiff_vibrations_per_cm": [1827], "bonded_neighbours_Å": {"Si5": "Si18 2.31, Si14 2.32, Si17 2.32, Br89 2.70", "Br89": "H91 1.49, Si5 2.70", "H91": "Br89 1.49"}, "loewdin_charges_e": {"Si5": 0.1, "Br89": 0.03, "H91": 0.17, "mean of all atoms": 0.04}, "moments_muB": {"cell": 0.73, "Si5": 0.26}, "gap_eV": {"r²SCAN+rVV10": 0.02, "HSE06-D3(BJ)": 0.19}, "dipole_e_Å": -0.25}, {"state": "the path's end", "is": "a minimum", "energy_eV": -0.72, "lengths_Å": {"H91–Br89": 1.43, "Si5–Br89": 3.51}, "stiff_vibrations_per_cm": [2464], "bonded_neighbours_Å": {"Si5": "Si18 2.33, Si17 2.33, Si14 2.33", "Br89": "H91 1.43", "H91": "Br89 1.43"}, "loewdin_charges_e": {"Si5": 0.06, "Br89": -0.1, "H91": 0.18, "mean of all atoms": 0.04}, "moments_muB": {"cell": 1.0, "Si5": 0.53}, "gap_eV": {"r²SCAN+rVV10": 1.01, "HSE06-D3(BJ)": 1.35}, "dipole_e_Å": -0.52}, {"state": "the surface after the step", "is": "a minimum", "bonded_neighbours_Å": {"Si5": "Si14 2.33, Si18 2.33, Si17 2.33"}, "loewdin_charges_e": {"Si5": 0.07, "mean of all atoms": 0.04}, "moments_muB": {"cell": 1.0, "Si5": 0.59}, "gap_eV": {"r²SCAN+rVV10": 1.07, "HSE06-D3(BJ)": 1.48}, "band_edges_from_the_vacuum_eV": {"r²SCAN+rVV10": {"highest_filled": -5.69, "lowest_empty": -4.62}, "HSE06-D3(BJ)": {"highest_filled": -5.98, "lowest_empty": -4.5}}, "dipole_e_Å": -0.49}, {"state": "the leaving gas", "is": "a molecule of HBr", "lengths_Å": {"H91–Br89": 1.42}, "stiff_vibrations_per_cm": [2637], "bonded_neighbours_Å": {"Br89": "H91 1.42", "H91": "Br89 1.42"}, "loewdin_charges_e": {"Br89": -0.14, "H91": 0.22, "mean of all atoms": 0.04}, "homo_lumo_gap_eV": {"r²SCAN+rVV10": 6.8, "HSE06-D3(BJ)": 7.32}}]}, "structures": {"about": "Positions in Å of the reacting groups and the atoms that hold them, with the vacuum along +z. The slab is periodic in its plane, so two bonded atoms may be printed a cell apart. The minima and saddles are r²SCAN+rVV10's.", "the path's start": "Si5 1.97 5.52 17.50; Si14 1.91 3.29 16.83; Si17 0.01 6.65 16.89; Si18 3.90 6.66 16.87; Br82 3.78 2.36 19.88; Br89 2.06 5.34 19.89; H91 2.91 3.90 19.89", "the saddle": "Si5 1.94 5.54 17.44; Si14 1.93 3.29 16.87; Si17 -0.01 6.66 16.87; Si18 3.89 6.65 16.88; Br82 3.83 2.28 19.90; Br89 2.02 5.42 20.13; H91 2.78 4.14 20.07", "the path's end": "Si5 1.92 5.55 17.65; Si14 1.92 3.35 16.91; Si17 0.01 6.65 16.90; Si18 3.84 6.65 16.90; Br82 3.84 2.23 19.91; Br89 1.94 5.50 21.16; H91 2.64 4.31 20.79"}, "notes_on_the_results": {"doubts": ["In the path's start the total moment doesn't fit the number of electrons, since levels are partly filled. That is no true spin state of one reacting site.", "The single point of the saddle has a force of 0.44 eV/Å, where the run that made its structure had 0.02.", "The program warned of the electronic state or energy of the saddle (changed spin)."]}, "run_times": ["relaxations with the learned potential PET-MAD and D3(BJ) (90 atoms): 18 s on 8 vCPUs (Intel Xeon).", "search for the step's paths with the learned potential PET-MAD and D3(BJ) (91 atoms): 497 s on 16 vCPUs (AMD EPYC).", "r²SCAN+rVV10 relaxation in our DFT code, with the learned potential PET-MAD choosing the steps, 2 runs (89 to 90 atoms): 41 to 255 s each on 16 vCPUs (AMD EPYC, Intel Xeon).", "r²SCAN+rVV10 single point in our DFT code, with a search for lower electronic states, 5 runs (89 to 91 atoms): 143 to 553 s each on 16 vCPUs (AMD EPYC, Intel Xeon).", "r²SCAN+rVV10 relaxation of a molecule in our DFT code, with the learned potential PET-MAD choosing the steps, 2 runs (1 to 2 atoms): 18 to 35 s each on 8 vCPUs (AMD EPYC, Intel Xeon).", "r²SCAN+rVV10 single point of a molecule in our DFT code, with a search for lower electronic states, 2 runs (1 to 2 atoms): 24 to 34 s each on 8 vCPUs (AMD EPYC, Intel Xeon).", "r²SCAN+rVV10 search for saddles and their ends in our DFT code, with the learned potential PET-MAD choosing the steps (91 atoms): 1,649 s on 16 vCPUs (AMD EPYC).", "rev-vdW-DF2 single point of a molecule in our DFT code, with a search for lower electronic states, 2 runs (1 to 2 atoms): 10 to 17 s each on 8 vCPUs (AMD EPYC, Intel Xeon).", "RPBE single point of a molecule in our DFT code, with a search for lower electronic states, 2 runs (1 to 2 atoms): 7 s each on 8 vCPUs (AMD EPYC, Intel Xeon).", "HSE06-D3(BJ) single point of a molecule in our DFT code, with a search for lower electronic states, 2 runs (1 to 2 atoms): 8 to 15 s each on 8 vCPUs (AMD EPYC, Intel Xeon).", "rev-vdW-DF2 single point in our DFT code, with a search for lower electronic states (90 atoms): 139 s on 16 vCPUs (Intel Xeon).", "RPBE single point in our DFT code, with a search for lower electronic states (90 atoms): 68 s on 16 vCPUs (Intel Xeon).", "HSE06-D3(BJ) single point in our DFT code, with a search for lower electronic states (90 atoms): 415 s on 16 vCPUs (Intel Xeon).", "rev-vdW-DF2 single points on 4 structures in our DFT code, with a search for lower electronic states (91 atoms): 237 s on 16 vCPUs (AMD EPYC).", "RPBE single points on 4 structures in our DFT code, with a search for lower electronic states (91 atoms): 413 s on 16 vCPUs (AMD EPYC 9755).", "HSE06-D3(BJ) single points on 4 structures in our DFT code, with a search for lower electronic states (91 atoms): 4,885 s on 16 vCPUs (Intel Xeon).", "r²SCAN+rVV10 force constants by finite differences in our DFT code, 5 runs (89 to 91 atoms): 178 to 957 s each on 16 vCPUs (AMD EPYC, Intel Xeon).", "r²SCAN+rVV10 force constants by finite differences in our DFT code, 2 runs (1 to 2 atoms): 24 to 36 s each on 8 vCPUs (AMD EPYC, Intel Xeon).", "single points of a molecule or a capped cluster in HSE06-D3(BJ), ωB97M-V, r²SCAN+rVV10, in a triple-zeta basis, in our DFT code, 5 runs (1 to 18 atoms): 3 to 115 s each on 8 vCPUs (AMD EPYC, Intel Xeon).", "CCSD(T) of a molecule or a capped cluster in a triple-zeta basis, with MP2 in a quadruple-zeta one, in our DFT code, 3 runs (16 to 18 atoms): 62 to 306 s each on 16 vCPUs (AMD EPYC, Intel Xeon).", "CCSD(T) of a molecule or a capped cluster in a triple-zeta basis, with MP2 in a quadruple-zeta one, in our DFT code, 2 runs (1 to 2 atoms): 2 to 13 s each on 8 vCPUs (AMD EPYC, Intel Xeon)."]}